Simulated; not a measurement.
{"formula": "Zr3SnC2", "space_group": "P6_3/mmc", "property": "electric field gradients and quadrupole couplings", "method": {"name": "r²SCAN", "program": "dft", "known_error": "In our tests on 74 crystals, 83 quadrupole couplings of various elements lay typically 10% from the measured ones, and within 25% four times in five, though small ones can be far off."}, "notes": ["The gradients are for atoms at rest. Vzz is the tensor's principal value of largest size. A coupling is the size of eQVzz/h, for the isotope's tabulated quadrupole moment Q (Stone, IAEA, INDC(NDS)-0833, 2021). A site's number counts its element's sites in the structure's order.", "Spin–orbit coupling is left out, which can move the gradients at and beside Sn. In our tests it moved some heavy elements' by next to nothing, and Bi's in Bi₂Se₃ by over half."], "caution": "Some of these results are doubtful; see the notes after them.", "structure": {"cell": {"a": 3.372, "c": 20.011}, "sites": [["Zr", "2a", 0, 0, 0], ["Zr", "4f", "1/3", "2/3", 0.1284], ["Sn", "2b", 0, 0, 0.25], ["C", "4f", "1/3", "2/3", 0.57]], "relaxed_in": "r²SCAN", "starting_structure": "a calculated one from the Open Quantum Materials Database"}, "values": {"sites": {"Zr1": {"Vzz_1e21_V_per_m2": -0.14, "asymmetry": 0.0, "Vzz_axis": "along c", "isotope": "91Zr", "quadrupole_coupling_size_MHz": 0.59, "highest_NQR_line_MHz": 0.177}, "Zr2": {"Vzz_1e21_V_per_m2": 4.54, "asymmetry": 0.0, "Vzz_axis": "along c", "isotope": "91Zr", "quadrupole_coupling_size_MHz": 19.3, "highest_NQR_line_MHz": 5.79}, "Sn": {"Vzz_1e21_V_per_m2": -31.3, "asymmetry": 0.0}, "C": {"Vzz_1e21_V_per_m2": 0.42, "asymmetry": 0.0}}}, "ground_state": {"method": "r²SCAN", "program": "dft", "energy_above_hull_meV_per_atom": 0, "magnetic_order": "none"}, "notes_on_the_results": {"notes": ["At Zr1, a coarser mesh of k-points changes the gradient by 20%.", "At Sn and C, a coarser mesh of k-points may change the gradient by up to a quarter, or by 0.04 × 10²¹ V/m² where it is small."]}, "run_times": {"this_property": ["r²SCAN single point with electric field gradients (12 atoms, 1,444 k-points): 10 s on 16 vCPUs (AMD EPYC).", "r²SCAN single point with electric field gradients (12 atoms, 675 k-points): 16 s on 4 vCPUs (AMD EPYC).", "Together these used 3.7 vCPU-minutes."]}}